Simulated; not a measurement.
{"formula": "ZrSeS2", "space_group": "P2_1/m", "property": "relaxed structure and formation energy", "method": {"name": "r²SCAN+rVV10", "program": "dft", "known_error": "On layered crystals in our tests, it missed measured formation enthalpies by 0.08 eV per atom and volumes by 1.9% on average. Its competing phases and elements may have used any of our builds. Put on one zero, their energies agreed within 0.13 meV per atom in nine of ten, but about one magnetic run in fifty ended in another state."}, "notes": ["A learned potential took the relaxation's first steps, and DFT finished it. No distortion of lower symmetry was looked for, except any that an order of spins or orbitals brings, so the crystal may be unstable against one.", "The hull is built from a list of measured and predicted phases of these elements, in the same method. Most of those were relaxed by a learned potential and then loosely by DFT, which in a few left the potential's cell as it was.", "In our tests the cohesive energies of 22 transition metals missed by 0.4 eV per atom on average, and a compound carries its elements' errors in proportion.", "A label such as S1 counts that element's sites, in the structure's order.", "The formation energy is relative to ω-Zr (lower in r²SCAN+rVV10 than its usual form), trigonal Se and orthorhombic S₈."], "caution": "Some of these results are doubtful; see the notes after them.", "structure": {"cell": {"a": 5.345, "b": 3.687, "c": 9.122, "beta": 97.41}, "sites": [["Zr", "2e", 0.2139, 0.25, 0.3357], ["Se", "2e", 0.7367, 0.25, 0.4409], ["S", "2e", 0.0201, 0.25, 0.8316], ["S", "2e", 0.6325, 0.25, 0.8355]], "relaxed_in": "r²SCAN+rVV10", "before_relaxation": {"source": "a calculated one from the Open Quantum Materials Database", "space_group": "P2_1/m", "cell": {"a": 5.408, "b": 3.702, "c": 9.546, "beta": 97.39}, "sites": [["Zr", "2e", 0.214, 0.25, 0.3419], ["Se", "2e", 0.7368, 0.25, 0.4428], ["S", "2e", 0.0174, 0.25, 0.8202], ["S", "2e", 0.6331, 0.25, 0.8227]]}}, "values": {"formation_energy_eV_per_atom": -1.335, "energy_above_hull_meV_per_atom": 54, "cohesive_energy_eV_per_atom": 5.04, "band_gap_eV": 0.87, "gap_is_direct": false, "least_direct_gap_eV": 0.94, "density_g_per_cm3": 4.37, "volume_Å3_per_atom": 22.28, "magnetic_order": "none", "dimensions_of_bonding": 2, "is_polar": false, "nearest_neighbours_Å": {"S–S": 2.08, "Zr–S": 2.61, "Zr–Se": 2.74}, "neighbours": {"Zr": "4 S (2 at 2.61 and 2 at 2.62 Å) and 4 Se (2 at 2.74 and 2 at 2.84 Å)", "Se": "4 Zr (2 at 2.74 and 2 at 2.84 Å)", "S1": "1 S at 2.08 Å and 2 Zr at 2.61 Å", "S2": "1 S at 2.08 Å and 2 Zr at 2.62 Å"}, "shortest_distances_of_other_pairs_Å": {"Zr–Zr": 3.69}, "lowest_mixture_of_other_formulas": [{"formula": "ZrS3", "space_group": "P2_1/m", "share_of_atoms": 0.5, "formation_energy_eV_per_atom": -1.439, "structure_is_from": "the Materials Project"}, {"formula": "ZrSe2S", "space_group": "P2_1/m", "share_of_atoms": 0.5, "formation_energy_eV_per_atom": -1.33, "structure_is_from": "OQMD"}], "energy_above_that_mixture_meV_per_atom": 49}, "notes_on_the_results": {"notes": ["Through its 4 Se and 4 S, Zr shares faces with 2 Zr, edges with 4 Zr, and corners with 2 Zr.", "The strongest bonds, judged by their lengths, form layers, and the shortest contact between those is S–S at 3.61 Å.", "The crystal lies 54 meV per atom above another structure of this formula, one from our own calculations in space group P2_1/m too but with its atoms arranged differently. That structure has a formation energy of −1.389 eV per atom and 21.7 Å³ per atom, and is listed with 8 atoms in its primitive cell. On its own mesh of k-points, that structure's gap is 1.2 eV in r²SCAN+rVV10.", "No moments survive from a start with parallel spins.", "The band gap is indirect, from Γ to the zone-boundary point k = (0, 0, 0.5). The least direct gap lies at the zone-boundary point k = (0, 0, 0.5). Here k is in the reciprocal axes of the conventional cell.", "At its size, the gap in r²SCAN+rVV10 is typically 20 to 40% too narrow, by our tests, and can be under half the real one."]}, "run_times": {"relaxation_and_ground_state": ["The learned potential PET-MAD, first guess at the structure, which DFT may not use (8 atoms): 13 s on 4 vCPUs (AMD EPYC).", "r²SCAN+rVV10 single point, 2 runs (8 atoms): 10 s (48 k-points, spin-polarised) and 13 s (256 k-points) on 4 vCPUs.", "r²SCAN+rVV10 relaxation (8 atoms, 120 k-points, 8 steps): 10 s on 16 vCPUs (AMD EPYC).", "r²SCAN+rVV10 relaxation (8 atoms, 210 k-points, 2 steps): 14 s on 4 vCPUs (AMD EPYC).", "r²SCAN+rVV10 single point with band energies, 2 runs (8 atoms, 140 k-points): 11 s (bands at 219 k-points) and 12 s (bands at 25 k-points) on 4 vCPUs.", "Together these used 7.5 vCPU-minutes."]}}